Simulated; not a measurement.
{"series": "a molecule that takes the H off one passivated site (at H183, a dangling bond on C, backed by three C (a C on a Si site of the top layer)) in a stack of SiO₂ on the polar faces of 4H-SiC (model 4), by the molecule", "what_changes": "the molecule", "about": "These values are gathered from the members' own records, and the series may have further members that aren't given here. A pair of members is compared in the methods that have both. The methods disagree on it if two put it in opposite orders, each by more than any stated margin, and it's otherwise too close to tell if one is within that margin. Signs are counted likewise. A percentage is null where the mean size is within the margin. Agreement between methods doesn't show that they're right.", "quantities": [{"quantity": "the barrier from the start, in eV", "methods_and_checks": [{"for": ["HF"], "about": "Plane-wave PAW DFT, with waves that fade out about a cutoff of 510 eV and end at 561, the one k-point (¼, ¼, ¼) and 0.01 eV of Gaussian smearing. A learned potential proposed each route, and r²SCAN and HSE06 each relaxed its ends and its elastic band, unless a member's note says otherwise. The other hybrids are single points on HSE06's path, and the other functionals on r²SCAN's. Each member has its own lowest route, so the partner atoms can differ, as well as what the series changes. A route has a start and an end. Each is this route's own local minimum, with the reactants or the products side by side, and their lowest form can lie well under it. A site alone was relaxed once from the clean stack's structure, with no search for lower forms. Against 10 measured activation energies of H₂'s reaction with dangling bonds and of the H's loss, with zero-point terms, HSE06 was 0.35 eV off on average (16% of their size). That missed our marks, but beat predicting no change between like cases. The others' mean misses were: HISS 0.36 eV (17%), r²SCAN 0.39 eV (18%). At the Si and Ge of a channel, its barriers counted from H₂ in the gas were on average 0.33 eV too low (21%), and its energies to free an H atom 0.48 eV too high (18%). Some of the measured barriers count from H₂ dissolved in the oxide, which could move that first error by 0.1 eV (6%) either way. Those are all in Si, SiGe, SiC or SiO₂, and no other material's, passivant's or step's energy was checked."}, {"for": ["H₂", "H₂O", "NH₃"], "about": "Plane-wave PAW DFT, with waves that fade out about a cutoff of 510 eV and end at 561, the one k-point (¼, ¼, ¼) and 0.01 eV of Gaussian smearing. A learned potential proposed each route, and r²SCAN and HSE06 each relaxed its ends and its elastic band, unless a member's note says otherwise. The other hybrids are single points on HSE06's path, and the other functionals on r²SCAN's. Each member has its own lowest route, so the partner atoms can differ, as well as what the series changes. A route has a start and an end. Each is this route's own local minimum, with the reactants or the products side by side, and their lowest form can lie well under it. Against 10 measured activation energies of H₂'s reaction with dangling bonds and of the H's loss, with zero-point terms, HSE06 was 0.35 eV off on average (16% of their size). That missed our marks, but beat predicting no change between like cases. The others' mean misses were: HISS 0.36 eV (17%), r²SCAN 0.39 eV (18%). At the Si and Ge of a channel, its barriers counted from H₂ in the gas were on average 0.33 eV too low (21%), and its energies to free an H atom 0.48 eV too high (18%). Some of the measured barriers count from H₂ dissolved in the oxide, which could move that first error by 0.1 eV (6%) either way. Those are all in Si, SiGe, SiC or SiO₂, and no other material's, passivant's or step's energy was checked."}], "members": [{"member": "HF", "note": "In HSE06 and r²SCAN the program warned that an end may lie above its minimum, which would make the barrier from it too low. In HSE06 the path passes a well of at least 0.89 eV, so it is more than one step, and only one of its tops was climbed. In r²SCAN the path passes a well of at least 0.71 eV, so it is more than one step, and only one of its tops was climbed.", "HSE06": 4.19, "HISS": 4.23, "r²SCAN": 3.98, "r²SCAN+rVV10": 3.93, "RPBE": 4.09}, {"member": "H₂", "HSE06": 4.3, "HISS": 4.6, "r²SCAN": 4.19, "r²SCAN+rVV10": 4.16, "RPBE": 4.05}, {"member": "H₂O", "note": "In r²SCAN another route's end, with the products placed otherwise, lies 1.78 eV under this one's, so the barrier from there is that much higher.", "HSE06": 4.83, "HISS": 5.16, "r²SCAN": 4.67, "r²SCAN+rVV10": 4.64, "RPBE": 4.4}, {"member": "NH₃", "note": "In HSE06 and r²SCAN the step between the relaxed ends differs from its name, as Si194–N282 also breaks.", "HSE06": 3.9, "HISS": 4.02, "r²SCAN": 3.8, "r²SCAN+rVV10": 3.79, "RPBE": 4.02}], "agreement": {"margin": 0.05, "all methods": {"on_each_member's_sign": {"agree": 4, "disagree": 0}, "on_each_pair's_order": {"agree": 4, "disagree": 0, "too_close_to_tell": 2}}, "HISS against HSE06": {"on_each_member's_sign": {"agree": 4, "disagree": 0}, "on_each_pair's_order": {"agree": 6, "disagree": 0}, "mean_difference": 0.197, "mean_absolute_difference_as_percent_of_the_mean_size": 4.6, "mean_absolute_difference_in_changes_between_members_as_percent_of_their_mean_size": 36.2}, "r²SCAN against HSE06": {"on_each_member's_sign": {"agree": 4, "disagree": 0}, "on_each_pair's_order": {"agree": 6, "disagree": 0}, "mean_difference": -0.145, "mean_absolute_difference_as_percent_of_the_mean_size": 3.4, "mean_absolute_difference_in_changes_between_members_as_percent_of_their_mean_size": 13.1}, "r²SCAN+rVV10 against HSE06": {"on_each_member's_sign": {"agree": 4, "disagree": 0}, "on_each_pair's_order": {"agree": 6, "disagree": 0}, "mean_difference": -0.175, "mean_absolute_difference_as_percent_of_the_mean_size": 4.1, "mean_absolute_difference_in_changes_between_members_as_percent_of_their_mean_size": 17.2}, "RPBE against HSE06": {"on_each_member's_sign": {"agree": 4, "disagree": 0}, "on_each_pair's_order": {"agree": 4, "disagree": 0, "too_close_to_tell": 2}, "mean_difference": -0.165, "mean_absolute_difference_as_percent_of_the_mean_size": 5.2, "mean_absolute_difference_in_changes_between_members_as_percent_of_their_mean_size": 62.1}}}, {"quantity": "the reverse barrier, in eV", "methods_and_checks": [{"for": ["HF"], "about": "Plane-wave PAW DFT, with waves that fade out about a cutoff of 510 eV and end at 561, the one k-point (¼, ¼, ¼) and 0.01 eV of Gaussian smearing. A learned potential proposed each route, and r²SCAN and HSE06 each relaxed its ends and its elastic band, unless a member's note says otherwise. The other hybrids are single points on HSE06's path, and the other functionals on r²SCAN's. Each member has its own lowest route, so the partner atoms can differ, as well as what the series changes. A route has a start and an end. Each is this route's own local minimum, with the reactants or the products side by side, and their lowest form can lie well under it. A site alone was relaxed once from the clean stack's structure, with no search for lower forms. Against 10 measured activation energies of H₂'s reaction with dangling bonds and of the H's loss, with zero-point terms, HSE06 was 0.35 eV off on average (16% of their size). That missed our marks, but beat predicting no change between like cases. The others' mean misses were: HISS 0.36 eV (17%), r²SCAN 0.39 eV (18%). At the Si and Ge of a channel, its barriers counted from H₂ in the gas were on average 0.33 eV too low (21%), and its energies to free an H atom 0.48 eV too high (18%). Some of the measured barriers count from H₂ dissolved in the oxide, which could move that first error by 0.1 eV (6%) either way. Those are all in Si, SiGe, SiC or SiO₂, and no other material's, passivant's or step's energy was checked."}, {"for": ["H₂", "H₂O", "NH₃"], "about": "Plane-wave PAW DFT, with waves that fade out about a cutoff of 510 eV and end at 561, the one k-point (¼, ¼, ¼) and 0.01 eV of Gaussian smearing. A learned potential proposed each route, and r²SCAN and HSE06 each relaxed its ends and its elastic band, unless a member's note says otherwise. The other hybrids are single points on HSE06's path, and the other functionals on r²SCAN's. Each member has its own lowest route, so the partner atoms can differ, as well as what the series changes. A route has a start and an end. Each is this route's own local minimum, with the reactants or the products side by side, and their lowest form can lie well under it. Against 10 measured activation energies of H₂'s reaction with dangling bonds and of the H's loss, with zero-point terms, HSE06 was 0.35 eV off on average (16% of their size). That missed our marks, but beat predicting no change between like cases. The others' mean misses were: HISS 0.36 eV (17%), r²SCAN 0.39 eV (18%). At the Si and Ge of a channel, its barriers counted from H₂ in the gas were on average 0.33 eV too low (21%), and its energies to free an H atom 0.48 eV too high (18%). Some of the measured barriers count from H₂ dissolved in the oxide, which could move that first error by 0.1 eV (6%) either way. Those are all in Si, SiGe, SiC or SiO₂, and no other material's, passivant's or step's energy was checked."}], "members": [{"member": "HF", "note": "In HSE06 and r²SCAN the program warned that an end may lie above its minimum, which would make the barrier from it too low. In HSE06 the path passes a well of at least 0.89 eV, so it is more than one step, and only one of its tops was climbed. In r²SCAN the path passes a well of at least 0.71 eV, so it is more than one step, and only one of its tops was climbed.", "HSE06": 3.12, "HISS": 3.13, "r²SCAN": 3.0, "r²SCAN+rVV10": 2.97, "RPBE": 3.09}, {"member": "H₂", "HSE06": 4.3, "HISS": 4.61, "r²SCAN": 4.19, "r²SCAN+rVV10": 4.16, "RPBE": 4.05}, {"member": "H₂O", "note": "In r²SCAN another route's end, with the products placed otherwise, lies 1.78 eV under this one's, so the barrier from there is that much higher.", "HSE06": 1.9, "HISS": 2.16, "r²SCAN": 1.73, "r²SCAN+rVV10": 1.71, "RPBE": 1.49}, {"member": "NH₃", "note": "In HSE06 and r²SCAN the step between the relaxed ends differs from its name, as Si194–N282 also breaks.", "HSE06": 2.94, "HISS": 3.14, "r²SCAN": 2.88, "r²SCAN+rVV10": 2.9, "RPBE": 2.92}], "agreement": {"margin": 0.05, "all methods": {"on_each_member's_sign": {"agree": 4, "disagree": 0}, "on_each_pair's_order": {"agree": 5, "disagree": 0, "too_close_to_tell": 1}}, "HISS against HSE06": {"on_each_member's_sign": {"agree": 4, "disagree": 0}, "on_each_pair's_order": {"agree": 5, "disagree": 0, "too_close_to_tell": 1}, "mean_difference": 0.195, "mean_absolute_difference_as_percent_of_the_mean_size": 6.4, "mean_absolute_difference_in_changes_between_members_as_percent_of_their_mean_size": 13.0}, "r²SCAN against HSE06": {"on_each_member's_sign": {"agree": 4, "disagree": 0}, "on_each_pair's_order": {"agree": 6, "disagree": 0}, "mean_difference": -0.115, "mean_absolute_difference_as_percent_of_the_mean_size": 3.8, "mean_absolute_difference_in_changes_between_members_as_percent_of_their_mean_size": 4.6}, "r²SCAN+rVV10 against HSE06": {"on_each_member's_sign": {"agree": 4, "disagree": 0}, "on_each_pair's_order": {"agree": 6, "disagree": 0}, "mean_difference": -0.13, "mean_absolute_difference_as_percent_of_the_mean_size": 4.2, "mean_absolute_difference_in_changes_between_members_as_percent_of_their_mean_size": 6.2}, "RPBE against HSE06": {"on_each_member's_sign": {"agree": 4, "disagree": 0}, "on_each_pair's_order": {"agree": 6, "disagree": 0}, "mean_difference": -0.178, "mean_absolute_difference_as_percent_of_the_mean_size": 5.8, "mean_absolute_difference_in_changes_between_members_as_percent_of_their_mean_size": 18.8}}}, {"quantity": "the reaction energy, in eV", "methods_and_checks": [{"for": ["HF"], "about": "Plane-wave PAW DFT, with waves that fade out about a cutoff of 510 eV and end at 561, the one k-point (¼, ¼, ¼) and 0.01 eV of Gaussian smearing. A learned potential proposed each route, and r²SCAN and HSE06 each relaxed its ends and its elastic band, unless a member's note says otherwise. The other hybrids are single points on HSE06's path, and the other functionals on r²SCAN's. Each member has its own lowest route, so the partner atoms can differ, as well as what the series changes. A route has a start and an end. Each is this route's own local minimum, with the reactants or the products side by side, and their lowest form can lie well under it. A site alone was relaxed once from the clean stack's structure, with no search for lower forms. Against 10 measured activation energies of H₂'s reaction with dangling bonds and of the H's loss, with zero-point terms, HSE06 was 0.35 eV off on average (16% of their size). That missed our marks, but beat predicting no change between like cases. The others' mean misses were: HISS 0.36 eV (17%), r²SCAN 0.39 eV (18%). At the Si and Ge of a channel, its barriers counted from H₂ in the gas were on average 0.33 eV too low (21%), and its energies to free an H atom 0.48 eV too high (18%). Some of the measured barriers count from H₂ dissolved in the oxide, which could move that first error by 0.1 eV (6%) either way. Those are all in Si, SiGe, SiC or SiO₂, and no other material's, passivant's or step's energy was checked."}, {"for": ["H₂", "H₂O", "NH₃"], "about": "Plane-wave PAW DFT, with waves that fade out about a cutoff of 510 eV and end at 561, the one k-point (¼, ¼, ¼) and 0.01 eV of Gaussian smearing. A learned potential proposed each route, and r²SCAN and HSE06 each relaxed its ends and its elastic band, unless a member's note says otherwise. The other hybrids are single points on HSE06's path, and the other functionals on r²SCAN's. Each member has its own lowest route, so the partner atoms can differ, as well as what the series changes. A route has a start and an end. Each is this route's own local minimum, with the reactants or the products side by side, and their lowest form can lie well under it. Against 10 measured activation energies of H₂'s reaction with dangling bonds and of the H's loss, with zero-point terms, HSE06 was 0.35 eV off on average (16% of their size). That missed our marks, but beat predicting no change between like cases. The others' mean misses were: HISS 0.36 eV (17%), r²SCAN 0.39 eV (18%). At the Si and Ge of a channel, its barriers counted from H₂ in the gas were on average 0.33 eV too low (21%), and its energies to free an H atom 0.48 eV too high (18%). Some of the measured barriers count from H₂ dissolved in the oxide, which could move that first error by 0.1 eV (6%) either way. Those are all in Si, SiGe, SiC or SiO₂, and no other material's, passivant's or step's energy was checked."}], "members": [{"member": "HF", "note": "In HSE06 and r²SCAN the program warned that an end may lie above its minimum, which would make the barrier from it too low. In HSE06 the path passes a well of at least 0.89 eV, so it is more than one step, and only one of its tops was climbed. In r²SCAN the path passes a well of at least 0.71 eV, so it is more than one step, and only one of its tops was climbed.", "HSE06": 1.07, "HISS": 1.1, "r²SCAN": 0.98, "r²SCAN+rVV10": 0.96, "RPBE": 1.0}, {"member": "H₂", "HSE06": 0.0, "HISS": 0.0, "r²SCAN": 0.0, "r²SCAN+rVV10": 0.0, "RPBE": 0.0}, {"member": "H₂O", "note": "In r²SCAN another route's end, with the products placed otherwise, lies 1.78 eV under this one's, so the barrier from there is that much higher.", "HSE06": 2.93, "HISS": 3.0, "r²SCAN": 2.95, "r²SCAN+rVV10": 2.93, "RPBE": 2.91}, {"member": "NH₃", "note": "In HSE06 and r²SCAN the step between the relaxed ends differs from its name, as Si194–N282 also breaks.", "HSE06": 0.95, "HISS": 0.88, "r²SCAN": 0.91, "r²SCAN+rVV10": 0.89, "RPBE": 1.1}], "agreement": {"margin": 0.05, "all methods": {"on_each_member's_sign": {"agree": 3, "disagree": 0, "too_close_to_tell": 1}, "on_each_pair's_order": {"agree": 5, "disagree": 1}}, "HISS against HSE06": {"on_each_member's_sign": {"agree": 3, "disagree": 0, "too_close_to_tell": 1}, "on_each_pair's_order": {"agree": 6, "disagree": 0}, "mean_difference": 0.0075, "mean_absolute_difference_as_percent_of_the_mean_size": 3.4, "mean_absolute_difference_in_changes_between_members_as_percent_of_their_mean_size": 5.1}, "r²SCAN against HSE06": {"on_each_member's_sign": {"agree": 3, "disagree": 0, "too_close_to_tell": 1}, "on_each_pair's_order": {"agree": 6, "disagree": 0}, "mean_difference": -0.0275, "mean_absolute_difference_as_percent_of_the_mean_size": 3.0, "mean_absolute_difference_in_changes_between_members_as_percent_of_their_mean_size": 4.2}, "r²SCAN+rVV10 against HSE06": {"on_each_member's_sign": {"agree": 3, "disagree": 0, "too_close_to_tell": 1}, "on_each_pair's_order": {"agree": 6, "disagree": 0}, "mean_difference": -0.0425, "mean_absolute_difference_as_percent_of_the_mean_size": 3.4, "mean_absolute_difference_in_changes_between_members_as_percent_of_their_mean_size": 4.4}, "RPBE against HSE06": {"on_each_member's_sign": {"agree": 3, "disagree": 0, "too_close_to_tell": 1}, "on_each_pair's_order": {"agree": 5, "disagree": 1}, "mean_difference": 0.015, "mean_absolute_difference_as_percent_of_the_mean_size": 4.8, "mean_absolute_difference_in_changes_between_members_as_percent_of_their_mean_size": 7.6}}}, {"quantity": "the top's height over the separated reactants, with the site neutral, any molecule in the gas and any carrier at the band edge of 4H-SiC, in eV", "methods_and_checks": [{"for": ["HF"], "about": "Plane-wave PAW DFT, with waves that fade out about a cutoff of 510 eV and end at 561, the one k-point (¼, ¼, ¼) and 0.01 eV of Gaussian smearing. A learned potential proposed each route, and r²SCAN and HSE06 each relaxed its ends and its elastic band, unless a member's note says otherwise. The other hybrids are single points on HSE06's path, and the other functionals on r²SCAN's. Each member has its own lowest route, so the partner atoms can differ, as well as what the series changes. A route has a start and an end. Each is this route's own local minimum, with the reactants or the products side by side, and their lowest form can lie well under it. A site alone was relaxed once from the clean stack's structure, with no search for lower forms. Against 10 measured activation energies of H₂'s reaction with dangling bonds and of the H's loss, with zero-point terms, HSE06 was 0.35 eV off on average (16% of their size). That missed our marks, but beat predicting no change between like cases. The others' mean misses were: HISS 0.36 eV (17%), r²SCAN 0.39 eV (18%). At the Si and Ge of a channel, its barriers counted from H₂ in the gas were on average 0.33 eV too low (21%), and its energies to free an H atom 0.48 eV too high (18%). Some of the measured barriers count from H₂ dissolved in the oxide, which could move that first error by 0.1 eV (6%) either way. Those are all in Si, SiGe, SiC or SiO₂, and no other material's, passivant's or step's energy was checked."}, {"for": ["H₂", "H₂O", "NH₃"], "about": "Plane-wave PAW DFT, with waves that fade out about a cutoff of 510 eV and end at 561, the one k-point (¼, ¼, ¼) and 0.01 eV of Gaussian smearing. A learned potential proposed each route, and r²SCAN and HSE06 each relaxed its ends and its elastic band, unless a member's note says otherwise. The other hybrids are single points on HSE06's path, and the other functionals on r²SCAN's. Each member has its own lowest route, so the partner atoms can differ, as well as what the series changes. A route has a start and an end. Each is this route's own local minimum, with the reactants or the products side by side, and their lowest form can lie well under it. Against 10 measured activation energies of H₂'s reaction with dangling bonds and of the H's loss, with zero-point terms, HSE06 was 0.35 eV off on average (16% of their size). That missed our marks, but beat predicting no change between like cases. The others' mean misses were: HISS 0.36 eV (17%), r²SCAN 0.39 eV (18%). At the Si and Ge of a channel, its barriers counted from H₂ in the gas were on average 0.33 eV too low (21%), and its energies to free an H atom 0.48 eV too high (18%). Some of the measured barriers count from H₂ dissolved in the oxide, which could move that first error by 0.1 eV (6%) either way. Those are all in Si, SiGe, SiC or SiO₂, and no other material's, passivant's or step's energy was checked."}], "members": [{"member": "HF", "note": "In HSE06 and r²SCAN the program warned that an end may lie above its minimum, which would make the barrier from it too low. In HSE06 the path passes a well of at least 0.89 eV, so it is more than one step, and only one of its tops was climbed. In r²SCAN the path passes a well of at least 0.71 eV, so it is more than one step, and only one of its tops was climbed.", "HSE06": 4.48, "HISS": 4.47, "r²SCAN": 4.05, "r²SCAN+rVV10": 3.82, "RPBE": 4.76}, {"member": "H₂", "HSE06": 4.52, "HISS": 4.79, "r²SCAN": 4.34, "r²SCAN+rVV10": 4.19, "RPBE": 4.55}, {"member": "H₂O", "note": "In r²SCAN another route's end, with the products placed otherwise, lies 1.78 eV under this one's, so the barrier from there is that much higher.", "HSE06": 5.12, "HISS": 5.37, "r²SCAN": 4.7, "r²SCAN+rVV10": 4.42, "RPBE": 5.21}, {"member": "NH₃", "note": "In HSE06 and r²SCAN the step between the relaxed ends differs from its name, as Si194–N282 also breaks.", "HSE06": 4.47, "HISS": 4.59, "r²SCAN": 4.09, "r²SCAN+rVV10": 3.79, "RPBE": 5.05}], "agreement": {"margin": 0.05, "all methods": {"on_each_member's_sign": {"agree": 4, "disagree": 0}, "on_each_pair's_order": {"agree": 3, "disagree": 2, "too_close_to_tell": 1}}, "HISS against HSE06": {"on_each_member's_sign": {"agree": 4, "disagree": 0}, "on_each_pair's_order": {"agree": 3, "disagree": 0, "too_close_to_tell": 3}, "mean_difference": 0.157, "mean_absolute_difference_as_percent_of_the_mean_size": 3.5, "mean_absolute_difference_in_changes_between_members_as_percent_of_their_mean_size": 48.7}, "r²SCAN against HSE06": {"on_each_member's_sign": {"agree": 4, "disagree": 0}, "on_each_pair's_order": {"agree": 3, "disagree": 0, "too_close_to_tell": 3}, "mean_difference": -0.353, "mean_absolute_difference_as_percent_of_the_mean_size": 7.6, "mean_absolute_difference_in_changes_between_members_as_percent_of_their_mean_size": 39.7}, "r²SCAN+rVV10 against HSE06": {"on_each_member's_sign": {"agree": 4, "disagree": 0}, "on_each_pair's_order": {"agree": 3, "disagree": 0, "too_close_to_tell": 3}, "mean_difference": -0.592, "mean_absolute_difference_as_percent_of_the_mean_size": 12.7, "mean_absolute_difference_in_changes_between_members_as_percent_of_their_mean_size": 56.8}, "RPBE against HSE06": {"on_each_member's_sign": {"agree": 4, "disagree": 0}, "on_each_pair's_order": {"agree": 3, "disagree": 0, "too_close_to_tell": 3}, "mean_difference": 0.245, "mean_absolute_difference_as_percent_of_the_mean_size": 5.3, "mean_absolute_difference_in_changes_between_members_as_percent_of_their_mean_size": 92.5}}}]}